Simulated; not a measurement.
{"title": "β-hydride elimination, on α-cristobalite SiO₂(101) with 4.9 single silanols per nm²: first GaEt₃ binds at O–H and loses Et as C₂H₆; and in this step the grafted group's Et gives a hydrogen to the central atom and leaves", "sort": "β-hydride elimination", "process": "Steps of this sort occur in a precursor's thermal decomposition, as in chemical vapour deposition. These molecules and this surface are one of many combinations that were calculated for comparison, and need not be a working process.", "equation": "O–GaEt₂* → O–GaHEt* + CH₂=CH₂", "notation": "A star marks what is bound to the surface. The atoms before a grafted atom count the surface's hydrogens that its ligands have taken, and it may be bonded to more. Et is ethyl.", "surface": "α-cristobalite SiO₂(101) with 4.9 single silanols per nm², carrying the product of O–H* + GaEt₃ → O–GaEt₂* + C₂H₆. Its Ga atom is bonded to one O and one OH of the face's own", "molecules": ["GaEt₃, triethylgallium (TEGa)"], "series": [{"series": "on α-cristobalite SiO₂(101) with 4.9 single silanols per nm²: first MEt₃ binds at O–H and loses Et as C₂H₆; and in this step the grafted group's Et gives a hydrogen to the central atom and leaves", "what_changes": "the central atom M", "here": "Ga"}, {"series": "on α-cristobalite SiO₂(101) with 4.9 single silanols per nm²: first GaL₃ binds at O–H and loses L as HL; and in this step the grafted group's L gives a hydrogen to the central atom and leaves", "what_changes": "the ligand L", "here": "Et"}], "method": {"slab": "The slab was cut from the bulk crystal, with two sheets of tetrahedra. Its lowest layers are held at the bulk's places, and their cut bonds are capped with H. Its top was annealed with the learned potential PET-MAD-S 1.6, and r²SCAN+rVV10 then chose among several forms. The cell has r²SCAN+rVV10's own lattice constants. For this record DFT relaxed all but the 40 held atoms of the slab's 126 (GaSi₃₂C₄H₂₅O₆₄), in a periodic cell of 12.86 by 12.86 Å at 99° (1.63 nm²) that is 25 Å high.", "dft": "Plane-wave PAW DFT in our DFT code, with a cutoff of 540 eV (around which the plane waves fade out), the Γ point alone, Gaussian smearing of 0.01 eV and a dipole correction. Each gas is one molecule in a box, at the same cutoff. Structures were converged on r²SCAN+rVV10's own forces, to 0.03 eV/Å unless a doubt says otherwise, by our optimiser, in which a learned potential only chooses the next point. Each energy is then a single point with a search for lower electronic states, magnetic ones included. The values in HSE06-D3(BJ), rev-vdW-DF2, RPBE and ωB97M-V are such single points on r²SCAN+rVV10's structures, and not those methods' own minima or saddles. RPBE has no dispersion term, so can put a state that dispersion binds, as it does a large adsorbed molecule, far too high.", "search": "Paths were searched with the potential PET-MAD (PET-MAD-S 1.6, learned from r²SCAN without spin), with D3(BJ) added. From 2 choices of reacting atoms it relaxed 224 poses with the bonds half made, tried to climb from 32 of them to saddles, and drove the bonds from 20 other starts, and found 18 paths, repeats included. A second learned potential made 146 further searches for saddles. The path that is given began as the second potential's proposal. 6 of the lowest paths were then tried in DFT. The record gives one that runs downhill from the gas if there is one, and otherwise the lowest, preferring those without side reactions. Each saddle has a negative curvature in DFT, and was followed down on both sides. A lower path, or another reaction altogether, may exist.", "clusters": "A value “on a cluster” is the slab's in ωB97M-V, plus the named method's less ωB97M-V's on C3H13GaO2Si, which is cut from each structure around the reacting atoms, with H on its 5 cut bonds. A gas is its own cluster. Those runs are our DFT code's, all-electron and scalar-relativistic, with the functionals in x2c-TZVPPall with added diffuse functions, and with no counterpoise correction. CCSD(T) is on restricted Hartree–Fock orbitals, with a frozen core and frozen natural orbitals, in x2c-TZVPPall, and MP2 adds the step to x2c-QZVPPall with diffuse functions, without extrapolating. Whatever the cluster leaves out, such as most of a molecule's binding by dispersion, stays the hybrid's. As a test of the cut, the change from r²SCAN+rVV10 to ωB97M-V in the barrier differs by 0.01 eV between cluster and slab, or 1% of that value.", "zero_point_terms": "They are harmonic, from the vibrations of 14 atoms at and around the reacting bonds, with all the others held. Each is for r²SCAN+rVV10's own states, and needn't suit a method whose value is between others.", "warnings": "The optimiser's points go through the program's interface for dynamics, which can warn of a trajectory's energy whenever the search jumps to an unrelated structure. A real change of electronic state at a given structure shows against its single point, and is then listed as a doubt."}, "known_errors": ["This sort of step hasn't been checked against measurements. Where 17 of our saddles' energies from the gas were set against experiments, mostly for small molecules on silicon and metals, r²SCAN+rVV10 was off by 0.38 eV on average (70% of their mean size), and too low in 16. On the same structures the error was 0.30 eV (55%) in rev-vdW-DF2, 0.28 eV (51%) in RPBE.", "In 97 random steps of this kind, searched with one potential, a second search with twice the tries found a path more than 0.1 eV lower, or one with no barrier, in 16, where barriers averaged 0.9 eV. Three slower ones hadn't ended, and neither search can find a mechanism that wasn't among its routes.", "On our structures, mostly of non-metals, VASP's single points repeated 133 of r²SCAN+rVV10's barriers to 0.008 eV on average (1% of their mean size), and 159 reaction energies to 0.012 eV (1%). A finer k-mesh moved such values by under 0.01 eV on average (under 1%), and by 0.17 eV at most.", "Energies are electronic ones, extrapolated to no smearing, with no zero-point, thermal or entropy terms and no spin–orbit coupling. They hold for this slab and coverage, and the slab's size wasn't varied for this case."], "reacting_bonds": {"site_and_mechanism": "from a CH₃ bonded to one C", "bonds_to_form": ["Ga112–H123"], "bonds_to_break": ["C120–H123"], "bonds_free_to_break_or_stay": ["Ga112–C121"]}, "outcome": "One saddle was found on the path.", "values": [{"quantity": "barrier", "definition": "The energy of the saddle less that of the surface before the step. The path itself starts 0.35 eV above the latter, and no barrier between those two was calculated.", "eV": {"r²SCAN+rVV10": 2.03, "CCSD(T) on a cluster": 2.21, "HSE06-D3(BJ)": 2.09, "rev-vdW-DF2": 1.94, "RPBE": 1.8, "ωB97M-V": 2.22}, "agreement": "The slab's 4 methods with dispersion span 0.28 eV, or 14% of r²SCAN+rVV10's value.", "zero_point_term_to_add_eV": {"r²SCAN+rVV10": -0.15}}, {"quantity": "reverse barrier", "definition": "The energy of the saddle less that of the path's end.", "eV": {"r²SCAN+rVV10": 0.69, "CCSD(T) on a cluster": 0.87, "HSE06-D3(BJ)": 0.7, "rev-vdW-DF2": 0.69, "RPBE": 0.69, "ωB97M-V": 0.88}, "agreement": "The slab's 4 methods with dispersion span 0.19 eV, or 28% of r²SCAN+rVV10's value.", "zero_point_term_to_add_eV": {"r²SCAN+rVV10": 0.0}}, {"quantity": "reaction energy", "definition": "The energy of the products apart less that of the surface before the step. It's negative where the step releases energy. The surface after was relaxed from this path's end, and may not be in its lowest form.", "eV": {"r²SCAN+rVV10": 1.88, "CCSD(T) on a cluster": 1.78, "HSE06-D3(BJ)": 1.85, "rev-vdW-DF2": 1.66, "RPBE": 1.11, "ωB97M-V": 1.79}, "agreement": "The slab's 4 methods with dispersion agree on the sign, and span 0.22 eV, or 12% of r²SCAN+rVV10's value. RPBE, without dispersion, has the same sign as r²SCAN+rVV10.", "zero_point_term_to_add_eV": {"r²SCAN+rVV10": -0.23}}, {"quantity": "reaction energy to the lowest product found", "definition": "The same equation's energy, to the lowest product of a separate search over sites and conformers, which a learned potential proposed and DFT relaxed. No path to that product was calculated. This case's series take this value. Its route or site, before it relaxed: from a CH₃ bonded to one C. In it Ga112 is bonded to H123, O98, C114 and O104; H123 is bonded to Ga112.", "eV": {"r²SCAN+rVV10": 1.43, "HSE06-D3(BJ)": 1.47, "rev-vdW-DF2": 1.29, "RPBE": 0.83, "ωB97M-V": 1.38}, "agreement": "The slab's 4 methods with dispersion agree on the sign, and span 0.18 eV, or 13% of r²SCAN+rVV10's value. RPBE, without dispersion, has the same sign as r²SCAN+rVV10."}, {"quantity": "reaction energy before anything leaves", "definition": "The energy of the path's end less that of the surface before the step.", "eV": {"r²SCAN+rVV10": 1.34, "CCSD(T) on a cluster": 1.33, "HSE06-D3(BJ)": 1.39, "rev-vdW-DF2": 1.25, "RPBE": 1.11, "ωB97M-V": 1.34}, "agreement": "The slab's 4 methods with dispersion agree on the sign, and span 0.14 eV, or 10% of r²SCAN+rVV10's value. RPBE, without dispersion, has the same sign as r²SCAN+rVV10.", "zero_point_term_to_add_eV": {"r²SCAN+rVV10": -0.15}}, {"quantity": "desorption energy of what leaves", "definition": "The energy of the products apart less that of the path's end. It includes the surface's relaxation afterwards, and no barrier to it was searched for.", "eV": {"r²SCAN+rVV10": 0.54, "CCSD(T) on a cluster": 0.44, "HSE06-D3(BJ)": 0.46, "rev-vdW-DF2": 0.42, "RPBE": 0.0, "ωB97M-V": 0.45}, "agreement": "The slab's 4 methods with dispersion agree on the sign, and span 0.12 eV, or 22% of r²SCAN+rVV10's value.", "zero_point_term_to_add_eV": {"r²SCAN+rVV10": -0.08}}], "rate_constants": {"about": "log₁₀ of rates in s⁻¹ over one saddle at one site, by harmonic transition-state theory. Each takes its method's energies, and r²SCAN+rVV10's quantum vibrations of the atoms that the zero-point terms cover, with those under 50 cm⁻¹ raised to that. The spread is that of the methods with dispersion. It isn't the whole error, since tunnelling, other paths, anharmonic motion and the other atoms' entropy are left out. None is given where a barrier is too low for the theory, or from a molecule that the method binds by under 3kT. They haven't been checked against measurements, and aren't rates of growth or etching.", "tables": [{"of": "From the surface before the step over the saddle.", "rates": [{"celsius": 100, "log10_per_second": {"r²SCAN+rVV10": -12.6, "CCSD(T) on a cluster": -14.9, "HSE06-D3(BJ)": -13.3, "rev-vdW-DF2": -11.3, "RPBE": -9.4, "ωB97M-V": -15.1}, "spread_in_decades": 3.8}, {"celsius": 200, "log10_per_second": {"r²SCAN+rVV10": -7.1, "CCSD(T) on a cluster": -9.0, "HSE06-D3(BJ)": -7.7, "rev-vdW-DF2": -6.1, "RPBE": -4.6, "ωB97M-V": -9.1}, "spread_in_decades": 3.0}, {"celsius": 300, "log10_per_second": {"r²SCAN+rVV10": -3.5, "CCSD(T) on a cluster": -5.1, "HSE06-D3(BJ)": -4.0, "rev-vdW-DF2": -2.7, "RPBE": -1.5, "ωB97M-V": -5.2}, "spread_in_decades": 2.5}, {"celsius": 400, "log10_per_second": {"r²SCAN+rVV10": -1.0, "CCSD(T) on a cluster": -2.3, "HSE06-D3(BJ)": -1.4, "rev-vdW-DF2": -0.3, "RPBE": 0.7, "ωB97M-V": -2.4}, "spread_in_decades": 2.1}]}, {"of": "Backwards from the path's end over the saddle. The molecule can desorb instead, so this doesn't rank gases by how readily they react.", "rates": [{"celsius": 100, "log10_per_second": {"r²SCAN+rVV10": 2.8, "CCSD(T) on a cluster": 0.4, "HSE06-D3(BJ)": 2.7, "rev-vdW-DF2": 2.8, "RPBE": null, "ωB97M-V": 0.3}, "spread_in_decades": 2.5}, {"celsius": 200, "log10_per_second": {"r²SCAN+rVV10": 4.8, "CCSD(T) on a cluster": 2.8, "HSE06-D3(BJ)": 4.7, "rev-vdW-DF2": 4.8, "RPBE": null, "ωB97M-V": 2.7}, "spread_in_decades": 2.1}, {"celsius": 300, "log10_per_second": {"r²SCAN+rVV10": 6.0, "CCSD(T) on a cluster": 4.4, "HSE06-D3(BJ)": 6.0, "rev-vdW-DF2": 6.0, "RPBE": null, "ωB97M-V": 4.3}, "spread_in_decades": 1.7}, {"celsius": 400, "log10_per_second": {"r²SCAN+rVV10": 6.9, "CCSD(T) on a cluster": 5.5, "HSE06-D3(BJ)": 6.8, "rev-vdW-DF2": 6.9, "RPBE": null, "ωB97M-V": 5.5}, "spread_in_decades": 1.4}]}]}, "states": {"about": "All of these are r²SCAN+rVV10's, unless a key names another method. An atom's number is its place in the cell, and a bonded neighbour is any atom within about 1.3 times the sum of the covalent radii, which at a saddle can be a mere contact. Energies count from the surface before the step, with any arriving gas far away. An imaginary wavenumber is from DFT's curvature along a direction that the optimiser's model gave, so its size is a lower limit. Stiff vibrations are the harmonic ones above 1300 cm⁻¹, of the atoms around the reacting bonds alone. A slab's gap and edges are those of the whole thin slab at its k-points, surface states and underside included, so they aren't the material's own. Where a molecule has no bound empty level, its LUMO is a state of its box. The dipole is the whole cell's, and is positive where its positive end is on top.", "in_order": [{"state": "the surface before the step", "is": "a minimum", "energy_eV": 0.0, "lengths_Å": {"Ga112–H123": 3.2, "C120–H123": 1.09, "Ga112–C121": 1.96}, "bonded_neighbours_Å": {"Ga112": "O98 1.89, O104 2.25, C114 1.96, C121 1.96", "C120": "H124 1.09, H123 1.09, H122 1.09, C121 1.53", "C121": "H125 1.09, H126 1.09, C120 1.53, Ga112 1.96", "H123": "C120 1.09"}, "bader_charges_e": {"Ga112": 1.49, "C120": 0.06, "C121": -0.36, "H123": -0.02}, "gap_eV": {"r²SCAN+rVV10": 4.68, "HSE06-D3(BJ)": 5.46}, "band_edges_from_the_vacuum_eV": {"r²SCAN+rVV10": {"highest_filled": -6.14, "lowest_empty": -1.46}, "HSE06-D3(BJ)": {"highest_filled": -6.71, "lowest_empty": -1.25}}, "dipole_e_Å": 0.04}, {"state": "the path's start", "is": "a minimum", "energy_eV": 0.35, "lengths_Å": {"Ga112–H123": 3.24, "C120–H123": 1.09, "Ga112–C121": 1.96}, "other_bonds_since_the_reactants": "O104–Ga112 parted"}, {"state": "the saddle", "is": "a saddle", "energy_eV": 2.03, "lengths_Å": {"Ga112–H123": 1.66, "C120–H123": 1.7, "Ga112–C121": 2.09}, "angles_deg": {"C120–H123–Ga112": 83, "C121–Ga112–H123": 87}, "imaginary_wavenumber_per_cm": 720, "bonded_neighbours_Å": {"Ga112": "H123 1.66, O98 1.85, C114 1.95, C121 2.09, C120 2.24", "C120": "H122 1.08, H124 1.08, C121 1.42, Ga112 2.24", "C121": "H126 1.08, H125 1.08, C120 1.42, Ga112 2.09", "H123": "Ga112 1.66"}, "bader_charges_e": {"Ga112": 1.42, "C120": -0.08, "C121": -0.27, "H123": -0.31}, "gap_eV": {"r²SCAN+rVV10": 4.12, "HSE06-D3(BJ)": 4.94}, "dipole_e_Å": 0.39, "other_bonds_since_the_reactants": "O104–Ga112 parted"}, {"state": "the path's end", "is": "a minimum", "energy_eV": 1.34, "lengths_Å": {"Ga112–H123": 1.55, "C120–H123": 2.86, "Ga112–C121": 2.47}, "bonded_neighbours_Å": {"Ga112": "H123 1.55, O98 1.87, C114 1.96, C121 2.47", "C120": "H122 1.08, H124 1.08, C121 1.34", "C121": "H126 1.08, H125 1.08, C120 1.34, Ga112 2.47", "H123": "Ga112 1.55"}, "bader_charges_e": {"Ga112": 1.39, "C120": -0.07, "C121": -0.11, "H123": -0.37}, "gap_eV": {"r²SCAN+rVV10": 4.47, "HSE06-D3(BJ)": 5.45}, "dipole_e_Å": 0.46, "other_bonds_since_the_reactants": "O104–Ga112 parted"}, {"state": "the surface after the step", "is": "a minimum", "lengths_Å": {"Ga112–H123": 1.55}, "stiff_vibrations_per_cm": [1438, 1986, 3024, 3066, 3834], "bonded_neighbours_Å": {"Ga112": "H123 1.55, O98 1.81, C114 1.94", "H123": "Ga112 1.55"}, "bader_charges_e": {"Ga112": 1.41, "H123": -0.37}, "gap_eV": {"r²SCAN+rVV10": 5.11, "HSE06-D3(BJ)": 5.95}, "band_edges_from_the_vacuum_eV": {"r²SCAN+rVV10": {"highest_filled": -6.95, "lowest_empty": -1.85}, "HSE06-D3(BJ)": {"highest_filled": -7.54, "lowest_empty": -1.6}}, "dipole_e_Å": 0.19, "other_bonds_since_the_reactants": "O104–Ga112 parted"}, {"state": "the leaving gas", "is": "a molecule of C₂H₄", "stiff_vibrations_per_cm": [1384, 1472, 1684, 3119, 3138, 3196, 3226], "bonded_neighbours_Å": {"C120": "H122 1.08, H124 1.08, C121 1.32", "C121": "H125 1.08, H126 1.08, C120 1.32"}, "bader_charges_e": {"C120": -0.03, "C121": -0.03}, "homo_lumo_gap_eV": {"r²SCAN+rVV10": 6.24, "HSE06-D3(BJ)": 7.1}}]}, "structures": {"about": "Positions in Å of the reacting groups and the atoms that hold them, with the vacuum along +z. The slab is periodic in its plane, so two bonded atoms may be printed a cell apart. The minima and saddles are r²SCAN+rVV10's.", "the path's start": "O98 1.25 11.24 13.89; Ga112 0.39 11.31 15.49; C114 -1.11 10.08 15.74; C120 2.71 12.92 16.29; C121 1.24 12.65 16.63; H122 3.09 13.80 16.82; H123 3.34 12.08 16.56; H124 2.89 13.07 15.22; H125 0.64 13.56 16.55; H126 1.14 12.33 17.67", "the saddle": "O98 1.22 11.47 13.79; Ga112 0.93 10.81 15.49; C114 -0.71 9.88 16.00; C120 2.70 11.43 16.70; C121 1.61 12.33 16.75; H122 2.93 10.79 17.55; H123 2.34 10.00 15.84; H124 3.53 11.62 16.03; H125 1.67 13.24 16.18; H126 1.00 12.36 17.65", "the path's end": "O98 1.27 11.43 13.78; Ga112 1.44 10.57 15.43; C114 -0.31 10.00 16.10; C120 2.63 12.58 16.44; C121 1.34 12.62 16.82; H122 3.39 12.11 17.06; H123 2.81 9.87 15.56; H124 2.98 13.03 15.52; H125 0.60 13.14 16.23; H126 1.01 12.20 17.76"}, "run_times": ["search for the lowest product with the learned potential PET-MAD and D3(BJ), 2 runs (126 to 134 atoms): 776 to 790 s each on 16 vCPUs (AMD EPYC).", "first guesses at the step's saddles with the learned potential PET-MAD and D3(BJ), 2 runs (126 to 134 atoms): 583 to 675 s each on 16 vCPUs (AMD EPYC).", "relaxations with a learned potential, and not DFT, 2 runs (120 to 126 atoms): 12 to 46 s each on one shared H100.", "checks of the proposed structures with the learned potential PET-MAD and D3(BJ), 3 runs (126 to 134 atoms): 34 to 201 s each on 8 vCPUs (AMD EPYC, Intel Xeon).", "r²SCAN+rVV10 relaxation in our DFT code, with the learned potential PET-MAD choosing the steps, 11 runs (112 to 126 atoms): 32 to 234 s each on 16 vCPUs (AMD EPYC, Intel Xeon).", "r²SCAN+rVV10 single point in our DFT code, with a search for lower electronic states, 14 runs (112 to 126 atoms): 43 to 385 s each on 16 vCPUs (AMD EPYC, Intel Xeon, Intel Xeon 6975P-C).", "r²SCAN+rVV10 relaxation of a molecule in our DFT code, with the learned potential PET-MAD choosing the steps, 2 runs (6 to 22 atoms): 37 to 50 s each on 8 vCPUs (AMD EPYC, Intel Xeon).", "r²SCAN+rVV10 single point of a molecule in our DFT code, with a search for lower electronic states, 2 runs (6 to 22 atoms): 30 to 35 s each on 8 vCPUs (AMD EPYC, Intel Xeon).", "search for the step's paths with the learned potential PET-MAD and D3(BJ) (126 atoms): 2,414 s on 16 vCPUs (Intel Xeon).", "searches for saddles and their ends with a learned potential, and not DFT, 3 runs (126 atoms): 28 to 90 s each on one shared H100.", "turning groups about their bonds, with no energies: 3 s on 4 vCPUs (AMD EPYC).", "r²SCAN+rVV10 search for saddles and their ends in our DFT code, with the learned potential PET-MAD choosing the steps (126 atoms): 1,528 s on 16 vCPUs (Intel Xeon).", "rev-vdW-DF2 single point in our DFT code, with a search for lower electronic states, 2 runs (120 to 126 atoms): 67 to 231 s each on 16 vCPUs (AMD EPYC, Intel Xeon).", "RPBE single point in our DFT code, with a search for lower electronic states, 2 runs (120 to 126 atoms): 56 to 68 s each on 16 vCPUs (AMD EPYC, Intel Xeon).", "HSE06-D3(BJ) single point in our DFT code, with a search for lower electronic states (120 atoms): 26 s on one H100.", "ωB97M-V single point in our DFT code, with a search for lower electronic states (120 atoms): 33 s on one H100.", "rev-vdW-DF2 single point of a molecule in our DFT code, with a search for lower electronic states (6 atoms): 15 s on 8 vCPUs (Intel Xeon).", "RPBE single point of a molecule in our DFT code, with a search for lower electronic states (6 atoms): 9 s on 8 vCPUs (Intel Xeon).", "HSE06-D3(BJ) single point of a molecule in our DFT code, with a search for lower electronic states (6 atoms): 14 s on 8 vCPUs (Intel Xeon).", "ωB97M-V single point of a molecule in our DFT code, with a search for lower electronic states (6 atoms): 48 s on 8 vCPUs (Intel Xeon).", "HSE06-D3(BJ) single point in our DFT code, with a search for lower electronic states (126 atoms): 19 s on one H200.", "ωB97M-V single point in our DFT code, with a search for lower electronic states (126 atoms): 29 s on one H200.", "rev-vdW-DF2 single points on 3 structures in our DFT code, with a search for lower electronic states (126 atoms): 176 s on 16 vCPUs (Intel Xeon).", "RPBE single points on 3 structures in our DFT code, with a search for lower electronic states (126 atoms): 239 s on 16 vCPUs (Intel Xeon).", "HSE06-D3(BJ) single points on 3 structures in our DFT code, with a search for lower electronic states (126 atoms): 41 s on one H100.", "ωB97M-V single points on 3 structures in our DFT code, with a search for lower electronic states (126 atoms): 84 s on one H100.", "r²SCAN+rVV10 force constants by finite differences in our DFT code, 4 runs (120 to 126 atoms): 629 to 992 s each on 16 vCPUs (AMD EPYC, Intel Xeon, Intel Xeon 6975P-C).", "r²SCAN+rVV10 force constants by finite differences in our DFT code (6 atoms): 93 s on 8 vCPUs (Intel Xeon).", "single points of a molecule or a capped cluster in HSE06-D3(BJ), ωB97M-V, r²SCAN+rVV10, in a triple-zeta basis, in our DFT code, 5 runs (6 to 20 atoms): 16 to 62 s each on 8 vCPUs (AMD EPYC, Intel Xeon).", "CCSD(T) of a molecule or a capped cluster in a triple-zeta basis, with MP2 in a quadruple-zeta one, in our DFT code, 4 runs (14 to 20 atoms): 20 to 147 s each on 16 vCPUs (AMD EPYC, Intel Xeon).", "CCSD(T) of a molecule or a capped cluster in a triple-zeta basis, with MP2 in a quadruple-zeta one, in our DFT code (6 atoms): 32 s on 8 vCPUs (Intel Xeon)."]}